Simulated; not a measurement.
{"formula": "Mg4PdPt5", "space_group": "Pmmm", "property": "electric field gradients and quadrupole couplings", "method": {"name": "r²SCAN", "program": "our DFT code", "known_error": "These runs use's own PAW data, which differ from the ground state's."}, "notes": ["The gradients are for atoms at rest. Vzz is the tensor's principal value of largest size. A coupling is the size of eQVzz/h, for the isotope's tabulated quadrupole moment Q (Stone, IAEA, INDC(NDS)-0833, 2021). A site's number counts its element's sites in the structure's order.", "Spin–orbit coupling is left out, which can move the gradients at and beside Pt. In our tests it moved some heavy elements' by next to nothing, and Bi's in Bi₂Se₃ by over half."], "caution": "Some of these results are doubtful; see the notes after them.", "structure": {"cell": {"a": 2.897, "b": 3.685, "c": 14.471}, "sites": [["Mg", "2q", 0, 0, 0.1935], ["Mg", "2q", 0, 0, 0.3985], ["Pd", "1a", 0, 0, 0], ["Pt", "1h", 0.5, 0.5, 0.5], ["Pt", "2t", 0.5, 0.5, 0.1018], ["Pt", "2t", 0.5, 0.5, 0.3002]], "relaxed_in": "r²SCAN", "starting_structure": "a calculated one from the Alexandria database"}, "values": {"sites": {"Mg1": {"Vzz_1e21_V_per_m2": -0.86, "asymmetry": 0.08, "isotope": "25Mg", "quadrupole_coupling_size_MHz": 4.12, "highest_NQR_line_MHz": 1.23}, "Mg2": {"Vzz_1e21_V_per_m2": -0.94, "asymmetry": 0.07, "isotope": "25Mg", "quadrupole_coupling_size_MHz": 4.54, "highest_NQR_line_MHz": 1.36}, "Pd": {"Vzz_1e21_V_per_m2": 0.73, "asymmetry": 0.05, "isotope": "105Pd", "quadrupole_coupling_size_MHz": 11.6, "highest_NQR_line_MHz": 3.48}, "Pt1": {"Vzz_1e21_V_per_m2": 26.0, "asymmetry": 0.06, "Vzz_axis": "along b"}, "Pt2": {"Vzz_1e21_V_per_m2": -1.99, "asymmetry": 0.52, "Vzz_axis": "along c (towards a neighbouring Pt)"}, "Pt3": {"Vzz_1e21_V_per_m2": 26.1, "asymmetry": 0.05, "Vzz_axis": "along b"}}}, "ground_state": {"method": "r²SCAN", "program": "our DFT code", "energy_above_hull_meV_per_atom": 46, "magnetic_order": "none"}, "notes_on_the_results": {"notes": ["At Pt2, a coarser mesh of k-points changes the gradient by 10%.", "By Löwdin's projections in our DFT code, Pt1's d orbitals hold 9.37 electrons, and dxy + dx²−y² − (dxz + dyz)/2 − dz² is −0.09, with z along the axis of Vzz; Pt2's d orbitals hold 9.26 electrons, and dxy + dx²−y² − (dxz + dyz)/2 − dz² is +0.06, with z along the axis of Vzz; Pt3's d orbitals hold 9.37 electrons, and dxy + dx²−y² − (dxz + dyz)/2 − dz² is −0.09, with z along the axis of Vzz. These counts move charge from anions to cations, so they compare only between sites with like neighbours, and to about 0.03 electron. A positive imbalance makes Vzz more positive, but uneven p orbitals, which aren't counted, often outweigh it.", "The gradient at Pd, Pt1, Pt2 and Pt3 is what is left of large parts that cancel. In our repeats of gradients over 0.3 × 10²¹ V/m² that passed our other checks, our DFT code's and VASP's sizes differed by over a quarter at 3 of 36 sites of Pd.", "At Mg1, Mg2 and Pd, a coarser mesh of k-points may change the gradient by up to a quarter, or by 0.04 × 10²¹ V/m² where it is small.", "We haven't compared a gradient at Pt1, Pt2 and Pt3 with measurement, so the known error doesn't cover it."]}, "run_times": {"this_property": ["Our DFT code, r²SCAN single point with electric field gradients (10 atoms, 2,400 k-points): 96 s on 4 vCPUs (Intel Xeon).", "Our DFT code, r²SCAN single point with electric field gradients on a coarser k-mesh as a check (10 atoms, 1,248 k-points): 1.9 min on 4 vCPUs (Intel Xeon).", "Our DFT code, r²SCAN single point (10 atoms, 588 k-points): 41 s on 4 vCPUs (AMD EPYC).", "Together these used 17 vCPU-minutes."]}}